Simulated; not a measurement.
{"formula": "BaPdP", "space_group": "P2_1/c", "property": "effective masses", "method": {"name": "r²SCAN+rVV10 without spin–orbit coupling or phonons, as the bare bands' conductivity masses, averaged over each edge's carriers at 300 K", "program": "The DFT code and BoltzTraP2 26.3.1"}, "notes": ["A carrier's mass is the harmonic mean over directions.", "The distance to the next band is the least at one k-point, among the states within 0.1 eV of the edge.", "Coordinates of k are in the reciprocal axes of the conventional cell."], "caution": "Some of these results are doubtful; see the notes after them.", "values": {"electron_mass_mₑ": 0.95, "electron_masses_by_direction_mₑ": {"along b": 0.55, "at 4° from c": 0.83, "at 4° from the normal to the bc plane": 6.7}, "electron_density_of_states_mass_mₑ": 2.8, "effective_density_of_conduction_states_at_300_K_per_cm3": 1.2e+20, "conduction_bottom_at": "zone-boundary point k = (0.5, 0.5, −0.5)", "distance_to_the_next_conduction_band_eV": 0.0, "hole_mass_mₑ": 0.23, "hole_masses_by_direction_mₑ": {"along b": 0.13, "at 6° from c": 0.21, "at 6° from the normal to the bc plane": 2.5}, "hole_density_of_states_mass_mₑ": 0.91, "effective_density_of_valence_states_at_300_K_per_cm3": 2.2e+19, "valence_top_at": "near k = (0.42, 0.4, −0.02)", "distance_to_the_next_valence_band_eV": 0.13}, "structure": {"cell": {"a": 6.209, "b": 7.78, "c": 7.862, "beta": 128.26}, "sites": [["Ba", "4e", 0.1295, 0.0189, 0.3178], ["Pd", "4e", 0.5002, 0.623, 0.38], ["P", "4e", 0.4258, 0.6741, 0.6378]], "relaxed_in": "r²SCAN+rVV10", "starting_structure": "a calculated one from the Materials Project"}, "ground_state": {"method": "r²SCAN+rVV10", "program": "dft", "energy_above_hull_meV_per_atom": 9, "magnetic_order": "none"}, "notes_on_the_results": {"notes": ["Two bands meet at the conduction bottom, to within 5 meV.", "The gap of these bands, 0.20 eV, is well under HSE06's with spin–orbit coupling, 0.49, so a light band's mass is probably too light.", "The remaining notes are on the crystal's structure and ground state.", "The crystal lies 9 meV per atom above another structure of this formula, one built by analogy with a form of BaPtP, in space group P2_13.", "In r²SCAN+rVV10, a gap as narrow as this crystal's is often half the real one, or less."], "on_the_method": {"known_error": "These bands' gap is far from HSE06's, which our tests don't cover, and a light band's mass can then be off by a factor of two or more."}}, "run_times": {"this_property": ["r²SCAN+rVV10 single point with band energies, 6 runs (12 atoms, 72 k-points): from 11 s (bands at 63 k-points) to 28 s (bands at 320 k-points) on 16 vCPUs (Intel Xeon), summing to 2.2 min.", "r²SCAN+rVV10 single point with band energies (12 atoms, 72 k-points, bands at 2 k-points): 18 s on 4 vCPUs (Intel Xeon).", "BoltzTraP2, band interpolation and Boltzmann transport (12 atoms, 4 bands, 758 irreducible k-points): 26 s on 4 vCPUs (AMD EPYC).", "Together these used 39 vCPU-minutes."]}}